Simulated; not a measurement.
{"formula": "Nb4RhPt3", "space_group": "C2/m", "property": "electric field gradients and quadrupole couplings", "method": {"name": "r²SCAN", "program": "dft", "known_error": "These runs use's own PAW data, which differ from the ground state's."}, "notes": ["The gradients are for atoms at rest. Vzz is the tensor's principal value of largest size. A coupling is the size of eQVzz/h, for the isotope's tabulated quadrupole moment Q (Stone, IAEA, INDC(NDS)-0833, 2021). A site's number counts its element's sites in the structure's order.", "Spin–orbit coupling is left out, which can move the gradients at and beside Pt. In our tests it moved some heavy elements' by next to nothing, and Bi's in Bi₂Se₃ by over half."], "caution": "Some of these results are doubtful; see the notes after them.", "structure": {"cell": {"a": 9.036, "b": 3.971, "c": 7.946, "beta": 116.09}, "sites": [["Nb", "4i", 0.2481, 0, 0.3725], ["Nb", "4i", 0.252, 0, 0.8774], ["Rh", "2a", 0, 0, 0], ["Pt", "2c", 0, 0, 0.5], ["Pt", "4i", 0.4997, 0, 0.7499]], "relaxed_in": "r²SCAN", "starting_structure": "a calculated one from the Open Quantum Materials Database"}, "values": {"sites": {"Nb1": {"Vzz_1e21_V_per_m2": 0.59, "asymmetry": 0.36, "isotope": "93Nb", "quadrupole_coupling_size_MHz": 4.53, "highest_NQR_line_MHz": 0.747}, "Nb2": {"Vzz_1e21_V_per_m2": -0.79, "asymmetry": 0.54, "isotope": "93Nb", "quadrupole_coupling_size_MHz": 6.14, "highest_NQR_line_MHz": 0.998}, "Rh": {"Vzz_1e21_V_per_m2": -2.37, "asymmetry": 0.12}, "Pt1": {"Vzz_1e21_V_per_m2": -10.8, "asymmetry": 0.01, "Vzz_axis": "at 89° to its shortest bond (to Pt)"}, "Pt2": {"Vzz_1e21_V_per_m2": -8.41, "asymmetry": 0.04, "Vzz_axis": "at 90° to its shortest bond (to Rh)"}}}, "ground_state": {"method": "r²SCAN", "program": "dft", "energy_above_hull_meV_per_atom": 0, "magnetic_order": "none"}, "notes_on_the_results": {"notes": ["By Löwdin's projections in the DFT code, Pt1's d orbitals hold 8.82 electrons, and dxy + dx²−y² − (dxz + dyz)/2 − dz² is +0.01, with z along the axis of Vzz; Pt2's d orbitals hold 8.81 electrons, and dxy + dx²−y² − (dxz + dyz)/2 − dz² is +0.02, with z along the axis of Vzz. These counts move charge from anions to cations, so they compare only between sites with like neighbours, and to about 0.03 electron. A positive imbalance makes Vzz more positive, but uneven p orbitals, which aren't counted, often outweigh it.", "The gradient at Pt1 and Pt2 is what is left of large parts that cancel.", "At Nb1, Nb2 and Rh, a coarser mesh of k-points may change the gradient by up to a quarter, or by 0.04 × 10²¹ V/m² where it is small.", "We haven't compared a gradient at Pt1 and Pt2 with measurement, so the known error doesn't cover it."]}, "run_times": {"this_property": ["r²SCAN single point with electric field gradients (8 atoms, 3,267 k-points): 27 s on 16 vCPUs (Intel Xeon).", "r²SCAN single point with electric field gradients on a coarser k-mesh as a check (8 atoms, 1,512 k-points): 2.6 min on 4 vCPUs (Intel Xeon).", "r²SCAN single point (8 atoms, 800 k-points): 17 s on 16 vCPUs (AMD EPYC).", "Together these used 22 vCPU-minutes."]}}